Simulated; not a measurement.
{"formula": "Rb2Pb3Cl8", "space_group": "C2/m", "property": "spin–orbit splittings at the band edges", "method": {"name": "r²SCAN with spin–orbit coupling", "program": "dft", "known_error": "In our tests on 11 semiconductors with no atom heavier than tellurium, r²SCAN's split-off energies were typically 5% under the measured ones (in Carrier and Wei, arXiv:cond-mat/0403409), while its gaps are usually too narrow, and its spin splittings have had only one test against measurement (Sakano et al., arXiv:1205.3005)."}, "notes": ["The bands, and so the gap, were made self-consistent with spin–orbit coupling, with no atom moved.", "The crystal has an inversion, which with time reversal keeps every level twofold, so no band's spins are split.", "The ground state's gap with the coupling is from another run, whose band edges were sought in another way.", "Coordinates of k are in the reciprocal axes of the conventional cell.", "The remaining notes are on the crystal's structure and ground state.", "Without spin–orbit coupling, the gap in r²SCAN+rVV10 of a halide of Tl or Pb is typically about 10% too narrow.", "With spin–orbit coupling a gap in r²SCAN+rVV10 is usually too narrow, so it needn't be nearer the real one than the gap without."], "values": {"r²SCAN_gap_without_the_coupling_eV": 3.84, "r²SCAN_gap_with_the_coupling_eV": 3.37, "valence_top_at": "near k = (0.05, 0.24, 0)", "conduction_bottom_at": "zone-boundary point k = (1, 0, 0)", "valence_spin_splitting_meV": 0, "valence_spin_splitting_coefficient_α_eV_Å": 0, "conduction_spin_splitting_meV": 0, "conduction_spin_splitting_coefficient_α_eV_Å": 0}, "structure": {"cell": {"a": 15.668, "b": 8.597, "c": 7.344, "beta": 109.2}, "sites": [["Rb", "4i", 0.2691, 0, 0.8354], ["Pb", "2a", 0, 0, 0], ["Pb", "4h", 0, 0.2599, 0.5], ["Cl", "4i", 0.1083, 0, 0.4079], ["Cl", "4i", 0.3852, 0, 0.5422], ["Cl", "8j", 0.1107, 0.2287, 0.8985]], "relaxed_in": "r²SCAN+rVV10", "starting_structure": "a calculated one from the Alexandria database"}, "ground_state": {"method": "r²SCAN+rVV10", "program": "dft", "energy_above_hull_meV_per_atom": 73, "magnetic_order": "none"}, "notes_on_the_results": {"notes": ["Without the coupling, neither edge is a threefold level that lies clear of the other bands, so no split-off energy is given."]}, "run_times": {"this_property": ["r²SCAN single point (13 atoms, 24 k-points): 11 s on 4 vCPUs (Intel Xeon).", "r²SCAN single point (13 atoms, 100 k-points): 9 s on 16 vCPUs (Intel Xeon).", "r²SCAN single point with band energies, 3 runs (13 atoms, 24 k-points): from 6 s (bands at 33 k-points) to 10 s (bands at 32 k-points) on 16 vCPUs, summing to 25 s.", "r²SCAN+SOC single point with band energies (13 atoms, 24 k-points, with a search for the band edges over many further k-points): 14 s on 16 vCPUs (AMD EPYC).", "Together these used 14 vCPU-minutes."]}}